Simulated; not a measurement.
{"formula": "Sc4RhAg3", "space_group": "P4/mmm", "property": "electric field gradients and quadrupole couplings", "method": {"name": "r²SCAN", "program": "dft", "known_error": "In our tests on 74 crystals, 83 quadrupole couplings of various elements lay typically 10% from the measured ones, and within 25% four times in five, though small ones can be far off."}, "notes": ["The gradients are for atoms at rest. Vzz is the tensor's principal value of largest size. A coupling is the size of eQVzz/h, for the isotope's tabulated quadrupole moment Q (Stone, IAEA, INDC(NDS)-0833, 2021). A site's number counts its element's sites in the structure's order."], "caution": "Some of these results are doubtful; see the notes after them.", "structure": {"cell": {"a": 3.322, "c": 13.803}, "sites": [["Sc", "2g", 0, 0, 0.1124], ["Sc", "2g", 0, 0, 0.3711], ["Rh", "1c", 0.5, 0.5, 0], ["Ag", "1d", 0.5, 0.5, 0.5], ["Ag", "2h", 0.5, 0.5, 0.2431]], "relaxed_in": "r²SCAN", "starting_structure": "a calculated one from the Alexandria database"}, "values": {"sites": {"Sc1": {"Vzz_1e21_V_per_m2": 0.17, "asymmetry": 0.0, "Vzz_axis": "along c (towards a neighbouring Sc)", "isotope": "45Sc", "quadrupole_coupling_size_MHz": 0.909, "highest_NQR_line_MHz": 0.195}, "Sc2": {"Vzz_1e21_V_per_m2": -0.4, "asymmetry": 0.0, "Vzz_axis": "along c", "isotope": "45Sc", "quadrupole_coupling_size_MHz": 2.13, "highest_NQR_line_MHz": 0.456}, "Rh": {"Vzz_1e21_V_per_m2": -0.76, "asymmetry": 0.0}, "Ag1": {"Vzz_1e21_V_per_m2": null}, "Ag2": {"Vzz_1e21_V_per_m2": null}}}, "ground_state": {"method": "r²SCAN", "program": "dft", "energy_above_hull_meV_per_atom": 13, "magnetic_order": "none"}, "notes_on_the_results": {"notes": ["In 10²¹ V/m², Vzz comes out as −0.08 (asymmetry 0.00) at Ag1 and −0.43 (asymmetry 0.00) at Ag2. That isn't given as a value, since it changes much with the k-points.", "At Rh, a coarser mesh of k-points may change the gradient by up to a quarter, or by 0.04 × 10²¹ V/m² where it is small."]}, "run_times": {"this_property": ["r²SCAN single point with electric field gradients (8 atoms, 2,592 k-points): 15 s on 16 vCPUs (AMD EPYC).", "r²SCAN single point with electric field gradients (8 atoms, 1,176 k-points): 25 s on 4 vCPUs (AMD EPYC).", "Together these used 5.7 vCPU-minutes."]}}